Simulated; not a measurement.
{"formula": "Ba6SrZr(BO3)6", "space_group": "R-3", "property": "Seebeck coefficient against doping and temperature", "of": {"carriers": "holes"}, "method": {"name": "Boltzmann equation at a constant relaxation time, on HSE06's bands with spin–orbit coupling, as our own script fitted them to its levels and r²SCAN's", "program": "The DFT code and BoltzTraP2 26.3.1", "known_error": "In our only tests with gaps over 1 eV in r²SCAN, on three oxides and TiCoSb, whose gaps reach 2.2 eV, it fell short of all 14 measured coefficients, typically by a third."}, "notes": ["BoltzTraP2 interpolated the bands from 55 k-points that symmetry leaves distinct, and misses further points near the edges by about 2 meV.", "Each mass is that of one parabolic band with as many holes and the same conductivity or Seebeck coefficient.", "The values without an axis are for grains of all orientations side by side.", "While one sign of carrier conducts, the coefficient depends on how the relaxation time changes with energy, and not on its length. The second set of values has scattering in proportion to the density of states, which in doped crystals missed measurements by more, nearly always falling short, and sometimes had the wrong sign.", "Doping only moves the Fermi level in the static crystal's bands, which is crude at 10²¹ per cm³. Phonon drag and polarons are left out, and whether the crystal can be so doped or so heated isn't calculated.", "The remaining notes are on the crystal's structure and ground state.", "The gap in r²SCAN is typically 20 to 30% too narrow, by our tests."], "caution": "Some of these results are doubtful; see the notes after them.", "structure": {"cell": {"a": 12.982, "c": 9.627}, "sites": [["Ba", "18f", 0.0371, 0.4678, 0.3092], ["Sr", "3a", 0, 0, 0], ["Zr", "3b", 0, 0, 0.5], ["B", "18f", 0.0596, 0.1925, 0.2433], ["O", "18f", 0.0092, 0.2575, 0.1995], ["O", "18f", 0.0377, 0.8692, 0.1605], ["O", "18f", 0.0423, 0.1517, 0.3822]], "relaxed_in": "r²SCAN", "starting_structure": "a calculated one from the Materials Cloud three-dimensional crystals database, as copied in the data set Massive Atomic Diversity"}, "values": {"net_doping_per_cm3": [1e+18, 1e+19, 1e+20, 1e+21], "seebeck_coefficient_microvolt_per_K": {"300 K": [752, 554, 354, 150], "600 K": [793, 595, 396, 196], "900 K": [824, 626, 428, 229]}, "seebeck_coefficient_with_scattering_by_density_of_states_microvolt_per_K": {"300 K": [761, 562, 364, 161], "600 K": [794, 596, 397, 195], "900 K": [825, 626, 428, 229]}, "seebeck_coefficient_by_axis_microvolt_per_K": {"a": {"300 K": [752, 553, 354, 150], "600 K": [796, 597, 399, 199], "900 K": [827, 628, 430, 231]}, "c": {"300 K": [753, 554, 355, 149], "600 K": [790, 591, 393, 191], "900 K": [821, 622, 424, 225]}}, "conductivity_over_relaxation_time_1e18_per_ohm_m_s": {"300 K": [0.0035, 0.035, 0.34, 3.1], "600 K": [0.0023, 0.023, 0.23, 2.1], "900 K": [0.0016, 0.016, 0.16, 1.5]}, "conductivity_over_relaxation_time_by_axis_1e18_per_ohm_m_s": {"a": {"300 K": [0.0031, 0.031, 0.3, 2.7], "600 K": [0.002, 0.02, 0.2, 1.8], "900 K": [0.0015, 0.015, 0.14, 1.3]}, "c": {"300 K": [0.0043, 0.043, 0.42, 3.9], "600 K": [0.0028, 0.028, 0.28, 2.5], "900 K": [0.0019, 0.019, 0.19, 1.8]}}, "fermi_level_below_the_valence_band_top_eV": {"300 K": [-0.18, -0.12, -0.06, 0.01], "600 K": [-0.41, -0.29, -0.17, -0.04], "900 K": [-0.65, -0.47, -0.29, -0.1]}, "conductivity_mass_in_electron_masses": {"300 K": [8.1, 8.1, 8.2, 9.0], "600 K": [12, 12, 12, 14], "900 K": [17, 17, 18, 19]}, "seebeck_mass_in_electron_masses": {"300 K": [7.4, 7.4, 7.3, 6.1], "600 K": [5.1, 5.1, 5.1, 4.6], "900 K": [4.3, 4.3, 4.3, 4.1]}, "highest_power_factor_over_relaxation_time_1e10_W_per_m_K2_s": {"300 K": 7.6, "600 K": 7.9, "900 K": 7.8}, "doping_at_that_power_factor_per_cm3": {"300 K": 6e+20, "600 K": 1e+21, "900 K": 1e+21}, "seebeck_coefficient_at_that_power_factor_microvolt_per_K": {"300 K": 192, "600 K": 196, "900 K": 229}, "gap_of_these_bands_eV": 5.86}, "ground_state": {"method": "r²SCAN", "program": "dft", "energy_above_hull_meV_per_atom": 0, "magnetic_order": "none"}, "notes_on_the_results": {"notes": ["The holes are so heavy that they may hop rather than move in bands, which the calculation assumes.", "The bands are r²SCAN's, corrected by a fit to HSE06's own levels at 34 k-points. Near the edges the fit misses a point that is left out of it by about 2 meV, on average.", "The bands have a gap of 5.86 eV, against a gap of 4.68 eV in r²SCAN with spin–orbit coupling.", "Within 0.3 eV of their top, the valence bands have maxima at the zone-boundary point k = (0, 1, 0.5) (one valley), at the zone-boundary point k = (0, 1, 0.5) (one valley, 0.02 eV lower), at Γ (one valley, 0.10 eV lower), at the zone-boundary point k = (0.5, 0, 0.5) (one valley, 0.17 eV lower) and further off at other points. Here k is in the reciprocal axes of the conventional cell. Valleys with a barrier of under 15 meV between them count as one.", "The highest power factor is sought among the dopings of 10¹⁷ to 10²¹ per cm³ that give the coefficient the carriers' own sign, and leave the Fermi level within 0.5 eV of the gap. At 600 and 900 K it is still rising at one of those limits."]}, "run_times": {"this_property": ["r²SCAN+SOC single point with band energies, 4 runs (32 atoms, 3×3×3 k-mesh): from 18 s (bands at 4 k-points) to 61 s (bands at 55 k-points) on 16 vCPUs (AMD EPYC), summing to 2.3 min.", "Gaussian-process model of a hybrid's correction to the bands, 3 runs: 1 to 2 s each on 4 vCPUs (AMD EPYC), summing to 4 s.", "HSE06+SOC single point with band energies, 4 runs (32 atoms, 2×2×2 k-mesh, light settings): from 97 s (bands at 6 k-points) to 2.5 min (bands at 9 k-points) on 32 vCPUs (AMD EPYC), summing to 8.4 min.", "BoltzTraP2, band interpolation and Boltzmann transport (32 atoms, 22 bands, 55 irreducible k-points): 4 s on 4 vCPUs (AMD EPYC).", "BoltzTraP2, band interpolation and search for valleys (32 atoms, 22 bands, 55 irreducible k-points): 2 s on 4 vCPUs (AMD EPYC).", "Together these used 5.1 vCPU-hours."]}}